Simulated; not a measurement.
{"film": "amorphous Ga–Zn oxide (Ga:Zn = 1:1)", "defect": "one H in an oxygen vacancy", "method": "Plane-wave PAW DFT in VASP 6.6.1, with the potentials In_d, Ga_d_GW, Zn, O and H, at 450 eV, in a periodic amorphous cell of about 72 metal atoms, made self-consistent at the one k-point (¼, ¼, ¼). Each run begins with a rough one in PBEsol, which in a charged cell gives a BRMIX warning, as it starts from neutral atoms. Every run is a single point at a structure that r²SCAN relaxed in our DFT code, in a cell that a learned potential had quenched. A defect's structure is a minimum from a search about one site. It needn't be the lowest there, nor its charge the stable one. The cell has one defect for about 100 O, and a uniform background cancels any charge. Its O are matched to the perfect film's by the least movement, which also names any vacant site, and a distance from the defect is from the nearest of that site and its H. r²SCAN and LAK are meta-GGAs, and HSE06 is a screened hybrid. A shift is a core electron's binding energy, as XPS sees it, less its element's mean in the perfect cell. An initial-state shift has no hole, and is that of the depth of r²SCAN's 1s level, for the metals too. A shift with the hole comes from the cost in total energy of taking an electron from one atom's O 1s, In 3d, Ga 2p or Zn 2p shell and out of the cell, while the valence electrons relax, without spin, and the atoms and the other core electrons are held. That cost less the 1s level's depth is set against its mean over eight O, or two atoms of that metal, drawn at random from the perfect cell, and the difference is added to the initial-state shift. A defect's cell is aligned with the perfect one on the levels of the half of the atoms that lie furthest from the defect. The atoms described are any hydroxyl's O, the nearest metal to any H on metal and, where electrons are trapped, the nearby metal or pair of metals whose spheres gain most s electrons in r²SCAN. Beside an H, those must also match the metals that hold the electrons in our DFT code. If that leaves no O or no metal, the most changed one is added, which is that within 4 Å whose 1s level the defect moves most, up or down. In, Ga and Zn count as bonded to O within 2.65, 2.35 and 2.5 Å, and to H within 2.45, 2.2 and 2.25, and H to O within 1.3.", "film's_making": "The film is modelled by 8 cubic, periodic and stoichiometric cells of 162 atoms, with no surface and no hydrogen of their own. A learned potential cooled each from a melt, at 10 K/ps from 1,900 to 700 K, at no pressure. r²SCAN relaxed the cells to zero pressure, though a cube keeps a shear stress of about 1 GPa, and aged them: it put a vacancy (neutral, and +2) or a proton at each O, or a hydride beside each metal atom, relaxed, undid that and relaxed again, and kept any form that was over 0.04 eV lower with no O–O or metal–metal bond. A wider search can still find lower ones. A sputtered or ALD film isn't made so, and its structure may differ.", "known_errors": "An initial-state shift can have the wrong sign beside a defect: in our first 450 or so defects, r²SCAN's hole added 0.4 to 1.0 eV at a hydroxyl, and took 0.3 to 1.0 eV from a metal with trapped electrons, 0.2 ± 0.1 from a hydride's metal and 0.1 ± 0.2 from an O beside a vacancy. Beside a charged defect that was alone, with no free carriers, the shifts would be roughly 0.2 eV higher for each positive charge and lower for each negative one, which can be 100% of them, and that isn't added. The few drawn atoms leave the zero of the shifts with a hole unsure by about 0.04 eV, or 8% of a shift of 0.5 eV. In five defects' cells, a cutoff of 600 eV or four k-points moved r²SCAN's shifts by at most 0.01 eV, or 2% of their mean size. Between gases, such shifts were within about 5% of those of PySCF with all electrons, though each metal had only two or three gases. No larger cell was tried, and no second code has repeated a film.", "lab_check": "Against hydroxyls' measured O 1s shifts in eight crystalline hydroxides and oxyhydroxides, r²SCAN's were 14% (0.16 eV) off on average, mostly too small, which passes our bar of 25%. LAK's and HSE06's were 12% off. In amorphous InGaZnO₄, ZnGa₂O₄ and ZnAl₂O₄, seven separations of O 1s from a metal's line, less the same in that metal's own oxide, were 92% (0.23 eV) off in r²SCAN, which misses that bar, though the sources themselves scatter by 0.1 to 0.3 eV. The shifts of metal–metal bonds in GaSe and InSe had the right sign and were 33% too small, but are too few for a test. No shift at a vacancy or a hydride was checked.", "series": "XPS shifts: single H atoms in oxygen vacancies in amorphous Ga–Zn oxide (Ga:Zn = 1:1)", "cell": {"name": "cell 7, site 116", "atoms_with_no_defect": "Ga36 Zn36 O90", "side_Å": 12.69, "film's_density_g/cm³": 5.17}, "charge": "+1", "hydrogen_is": "H on metal", "metals_about_the_vacant_site_in_the_perfect_film": "Ga2Zn", "atoms_within_4_Å_of_the_defect_or_described_below,_by_their_numbers_in_this_cell,_xyz_in_Å": "the vacant site: -0.35 0.23 0.00; H 161: 0.00 0.00 0.00; Ga 8: 0.53 0.09 1.51; Zn 60: -0.12 -1.03 -1.52; O 122: -0.98 0.90 2.47; O 102: 0.60 0.30 -2.72; O 90: 1.51 -2.12 -1.32; O 76: 2.45 -1.04 1.30; O 156: 0.12 -1.37 2.64; O 74: 1.70 1.37 2.15; O 125: -1.91 -1.86 -1.73; Ga 9: -2.30 2.61 -0.56; O 138: -1.94 1.85 -2.20; O 97: -1.14 3.21 0.74; O 126: -3.39 1.24 0.16; O 154: -0.48 -3.46 0.06; Ga 12: -0.39 1.75 -3.19; Zn 46: -3.55 -0.32 1.53; Ga 24: 2.92 -2.10 -0.12; Ga 21: -1.48 2.66 2.47; Zn 45: -0.17 -3.23 1.96; Ga 35: -2.28 -3.08 -0.32; Ga 18: -1.23 -0.43 3.75; O 127: -3.29 -2.26 1.02", "atoms": [{"line": "O 1s of atom 102", "is": "the most changed O within 4 Å", "neighbours_(and_how_many_O_each_metal_has)": "Ga at 1.82 Å (4 O), Ga at 1.86 Å (4 O), Zn at 1.93 Å (3 O)", "from_the_defect_Å": 2.8, "in_the_perfect_film": "Ga at 1.81 Å (4 O), Ga at 1.84 Å (4 O), Zn at 1.95 Å (4 O)", "moved_from_there_Å": 0.13, "initial-state_shift_in_r²SCAN_eV": 0.23, "of_which_the_change_from_the_perfect_film_eV": 0.3, "shift_with_the_hole_eV": {"r²SCAN": 0.42, "LAK": 0.41, "HSE06": 0.45}}, {"line": "Ga 2p of atom 8", "is": "the nearest metal to an H on metal", "neighbours": "O at 1.85, 1.89, 1.96 and 2.24 Å; H at 1.60 Å; nearest metal Ga at 2.89 Å", "from_the_defect_Å": 1.6, "in_the_perfect_film": "O at 1.83, 1.86, 1.89, 1.99 and 2.22 Å; nearest metal Ga at 2.87 Å", "moved_from_there_Å": 0.14, "initial-state_shift_in_r²SCAN_eV": 0.43, "of_which_the_change_from_the_perfect_film_eV": 0.23, "shift_with_the_hole_eV": {"r²SCAN": 0.27, "LAK": 0.3, "HSE06": 0.27}}], "other_atoms_within_4_Å": {"columns": "the atom (and its neighbours), its distance from the defect in Å, its initial-state shift in r²SCAN, and the change in that from the perfect film, in eV", "rows": ["Zn 60 (3 O and 1 H, was 4 O) 1.84 0.77 0.82", "O 122 (Ga3) 2.64 0.07 0.02", "O 90 (Ga2Zn) 2.92 0.03 0.08", "O 76 (Ga2Zn2) 2.96 0.38 -0.18", "O 156 (Ga2Zn2) 2.98 0.13 0.09", "O 74 (Ga2Zn) 3.07 0.16 -0.02", "O 125 (Ga2Zn) 3.12 0.41 0.15", "Ga 9 (4 O) 3.13 0.48 0.28", "O 138 (Ga2Zn) 3.16 0.18 -0.01", "O 97 (Ga2Zn) 3.17 0.48 0.25", "O 126 (GaZn3) 3.20 0.47 -0.07", "O 154 (Ga2Zn) 3.49 0.20 0.12", "Ga 12 (4 O) 3.53 -0.07 0.08", "Zn 46 (4 O) 3.59 0.66 0.17", "Ga 24 (4 O) 3.60 0.47 -0.05", "Ga 21 (4 O) 3.65 -0.02 -0.13", "Zn 45 (4 O) 3.78 0.06 0.08", "Ga 35 (4 O) 3.84 0.17 0.07", "Ga 18 (4 O) 3.91 0.13 0.09", "O 127 (Ga2Zn) 3.98 0.01 0.02"]}, "initial-state_shifts_in_r²SCAN_of_the_cell's_89_O": {"mean_change_from_the_perfect_film_of_the_12_within_4_Å_eV": 0.06, "greatest_eV": {"here": 0.84, "at_the_same_sites_in_the_perfect_film": 0.78}, "number_over_+0.8_eV": {"here": 1, "at_the_same_sites_in_the_perfect_film": 0}}, "rough_addition_to_the_shifts_beside_the_defect_if_it_were_alone,_with_no_background_or_free_carriers,_as_a_point_charge_in_the_film's_calculated_static_permittivity_eV": 0.24, "mean_seconds_for_one_hole_on_16_vCPUs,_with_the_last_two_starting_from_r²SCAN's_orbitals": {"the start in PBEsol": 253, "r²SCAN": 259, "LAK": 450, "HSE06": 3610}, "run_times": ["r²SCAN ground state, with core levels and field gradients, in VASP, 2 runs (162 atoms): 366 to 645 s each on 16 vCPUs (AMD EPYC, Intel Xeon).", "single points with a core hole in r²SCAN, then LAK, then HSE06, in VASP, 2 runs (162 atoms): 2,824 to 6,325 s each on 16 vCPUs (AMD EPYC).", "LAK ground state, with core levels and field gradients, in VASP (162 atoms): 662 s on 16 vCPUs (AMD EPYC).", "HSE06 ground state, with core levels and field gradients, in VASP (162 atoms): 2,953 s on 16 vCPUs (AMD EPYC)."]}